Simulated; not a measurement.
{"formula": "Bi4Ta2O11", "space_group": "P-1", "property": "vacancy", "of": {"defect": "Bi vacancy", "charge": 0}, "method": {"name": "r²SCAN supercell, relaxed in a fixed cell", "program": "dft", "known_error": "In 25 pure metals the vacancy's energy was 0.3 eV from the measured one on average and up to 1.1 eV off, and five vacancies other than O's in compounds with a gap were 0.2 to 1.1 eV too low; no alloy or metallic compound was checked, and of magnetic compounds only two oxides, whose O vacancies were 0.3 and 0.9 eV too high."}, "notes": ["Only the neutral defect was calculated, though in a crystal with a gap a charged one may cost less.", "An element's sites are numbered in the order in which the structure lists them.", "The values leave out spin–orbit coupling.", "The remaining notes are on the crystal's structure and ground state.", "With spin–orbit coupling a gap in r²SCAN is usually too narrow, so it needn't be nearer the real one than the gap without."], "caution": "The crystal's structure or ground state is in some doubt; see the notes after the results.", "values": {"formation_energy_with_its_atom_put_in_its_element_eV": null, "element_as": null, "change_of_net_moment_muB": null}, "structure": {"cell": {"a": 6.613, "b": 7.668, "c": 9.942, "alpha": 79.01, "beta": 89.57, "gamma": 89.87}, "sites": [["Bi", "2i", 0.0679, 0.0488, 0.3169], ["Bi", "2i", 0.1096, 0.5459, 0.3317], ["Bi", "2i", 0.2491, 0.8732, 0.023], ["Bi", "2i", 0.2644, 0.3749, 0.0196], ["Ta", "2i", 0.4105, 0.2024, 0.6906], ["Ta", "2i", 0.4155, 0.703, 0.6865], ["O", "2i", 0.0408, 0.0875, 0.1049], ["O", "2i", 0.0947, 0.6131, 0.118], ["O", "2i", 0.1316, 0.2576, 0.651], ["O", "2i", 0.1315, 0.6565, 0.673], ["O", "2i", 0.2832, 0.2691, 0.2623], ["O", "2i", 0.2862, 0.8542, 0.2629], ["O", "2i", 0.3428, 0.9464, 0.713], ["O", "2i", 0.3884, 0.1754, 0.8947], ["O", "2i", 0.4123, 0.6335, 0.9014], ["O", "2i", 0.4821, 0.4537, 0.685], ["O", "2i", 0.4941, 0.7823, 0.4998]], "relaxed_in": "r²SCAN", "starting_structure": "a calculated one from the Materials Project"}, "ground_state": {"method": "r²SCAN", "program": "dft", "energy_above_hull_meV_per_atom": 0, "magnetic_order": "none"}, "notes_on_the_results": {"notes": ["Its energy isn't settled. Of the 29 atoms over 5.0 Å away, it moves 1 by more than the 0.5 Å that is allowed. The largest such move is O's 0.52 Å, so the supercell may be too small for it, or the crystal unstable. In a supercell of 68 atoms that repeats every 10.1 Å, the calculation gave 5.22 eV for the vacancy on Bi4, against rhombohedral Bi (space group R-3m). The cell's net moment changed by 1.00 μB. A lone vacancy's energy in this crystal may be very different, so nothing here counts as a value. A learned potential (PET-OMat) gave DFT its first guess. 12 further starting structures for DFT, on three of the sites, had a new bond between two of the vacancy's anions. Those gave no clearly lower form.", "The remaining notes are on the crystal's structure and ground state.", "The ground state's band edges weren't searched for again with spin–orbit coupling, so its gap with that may be too wide.", "Without spin–orbit coupling, a wide gap in r²SCAN of an oxide of Bi is typically within about 10% of the measured edge of absorption."]}, "run_times": {"this_property": ["The learned potential PET-OMat, relaxations of a supercell with a vacancy (67 atoms, 4 defect positions): 2.7 min on 16 vCPUs (Intel Xeon).", "r²SCAN relaxation in a fixed cell, 49 runs (8 k-points): from 51 s (67 atoms, 12 steps) to 3.2 min (67 atoms, spin-polarised, 19 steps) on 16 vCPUs, summing to 68 min.", "r²SCAN single point, 57 runs: from 14 s (34 atoms, 36 k-points) to 89 s (67 atoms, 18 k-points, spin-polarised) on 16 vCPUs, summing to 44 min.", "r²SCAN single point (34 atoms, 16 k-points): 22 s on 4 vCPUs (AMD EPYC).", "Together these used 31 vCPU-hours.", "Its runs, timed or not, include those on the perfect crystal, but not any shared ones behind its element's energy."]}}